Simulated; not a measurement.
{"formula": "Sc2MgSi2", "space_group": "P4/mbm", "property": "Bader charges", "method": {"name": "r²SCAN, with Bader's analysis of the density", "program": "our DFT code", "known_error": "In our tests on over 100 crystals, our DFT code's and VASP's mean charges of an element differed by 0.01 e in the median, and by about 0.3 e at most, in perchlorates, where our DFT code's match a calculation with all the electrons."}, "notes": ["A Bader charge is not an oxidation state: in a salt it's usually smaller, and in an alloy it also counts how the atoms share the space.", "Our own script averages the atoms' charges, and gives any maximum of the density on a bond between two like atoms of a non-metal or metalloid to those atoms.", "Electrons between the atoms, as in an electride, count as an atom's unless the density has a maximum there."], "structure": {"cell": {"a": 6.882, "c": 3.935}, "sites": [["Sc", "4g", 0.1772, 0.6772, 0], ["Mg", "2b", 0, 0, 0.5], ["Si", "4h", 0.3795, 0.8795, 0.5]], "relaxed_in": "r²SCAN", "starting_structure": "a calculated one, made by putting other elements into a structure from the Materials Project or the Crystallography Open Database and relaxing it with the learned potential PET-OMat"}, "values": {"mean_charges_e": {"Sc": 1.45, "Mg": 1.21, "Si": -2.05}, "mean_basin_volumes_Å3": {"Sc": 12.4, "Mg": 9.6, "Si": 29.4}}, "ground_state": {"method": "r²SCAN", "program": "our DFT code", "energy_above_hull_meV_per_atom": 0, "magnetic_order": "none"}, "run_times": {"this_property": ["Our DFT code, r²SCAN single point with Bader charges (10 atoms, 450 k-points): 18 s on 4 vCPUs (AMD EPYC)."]}}